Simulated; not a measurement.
{"formula": "Fe4GaSb12", "space_group": "Im-3", "property": "Bader charges", "method": {"name": "r²SCAN, with Bader's analysis of the density", "program": "our DFT code", "known_error": "In our tests on over 100 crystals, our DFT code's and VASP's mean charges of an element differed by 0.01 e in the median, and by about 0.3 e at most, in perchlorates, where our DFT code's match a calculation with all the electrons."}, "notes": ["A Bader charge is not an oxidation state: in a salt it's usually smaller, and in an alloy it also counts how the atoms share the space.", "Our own script averages the atoms' charges, and gives any maximum of the density on a bond between two like atoms of a non-metal or metalloid to those atoms.", "Electrons between the atoms, as in an electride, count as an atom's unless the density has a maximum there.", "The values leave out spin–orbit coupling.", "The remaining notes are on the crystal's structure and ground state.", "r²SCAN puts the magnetic metals Cr, Fe and Co too low in energy beside many of their compounds, so one that has been made can seem unstable, most of all where that element is among its competing phases.", "r²SCAN can give a metal moments that are too large, or that the real one lacks, and can choose the wrong order."], "structure": {"cell": {"a": 9.217}, "sites": [["Fe", "8c", 0.25, 0.25, 0.25], ["Ga", "2a", 0, 0, 0], ["Sb", "24g", 0, 0.158, 0.337]], "relaxed_in": "r²SCAN", "starting_structure": "a calculated one from the Alexandria database"}, "values": {"mean_charges_e": {"Fe": 0.07, "Ga": 0.32, "Sb": -0.05}, "mean_basin_volumes_Å3": {"Fe": 13.5, "Ga": 22.0, "Sb": 26.3}}, "ground_state": {"method": "r²SCAN", "program": "our DFT code", "energy_above_hull_meV_per_atom": 103, "magnetic_order": "antiferromagnetic"}, "run_times": {"this_property": ["Our DFT code, r²SCAN single point with Bader charges (34 atoms, 128 k-points, spin-polarised): 1.8 min on 16 vCPUs (Intel Xeon)."]}}